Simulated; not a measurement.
{"formula": "Sc4CPS2", "space_group": "P2/m", "property": "electric field gradients and quadrupole couplings", "method": {"name": "r²SCAN", "program": "dft", "known_error": "In our tests on 74 crystals, 83 quadrupole couplings of various elements lay typically 10% from the measured ones, and within 25% four times in five, though small ones can be far off."}, "notes": ["The gradients are for atoms at rest. Vzz is the tensor's principal value of largest size. A coupling is the size of eQVzz/h, for the isotope's tabulated quadrupole moment Q (Stone, IAEA, INDC(NDS)-0833, 2021). A site's number counts its element's sites in the structure's order."], "caution": "Some of these results are doubtful; see the notes after them.", "values": {"sites": {"Sc1": {"Vzz_1e21_V_per_m2": 0.4, "asymmetry": 0.99, "isotope": "45Sc", "quadrupole_coupling_size_MHz": 2.14, "highest_NQR_line_MHz": 0.411}, "Sc2": {"Vzz_1e21_V_per_m2": -0.42, "asymmetry": 0.81, "Vzz_axis": "along b", "isotope": "45Sc", "quadrupole_coupling_size_MHz": 2.26, "highest_NQR_line_MHz": 0.45}, "C": {"Vzz_1e21_V_per_m2": -0.11, "asymmetry": 0.98}, "P": {"Vzz_1e21_V_per_m2": -0.42, "asymmetry": 0.85}, "S1": {"Vzz_1e21_V_per_m2": -1.14, "asymmetry": 0.66, "isotope": "33S", "quadrupole_coupling_size_MHz": 1.9, "highest_NQR_line_MHz": 1.02}, "S2": {"Vzz_1e21_V_per_m2": -1.28, "asymmetry": 0.48, "isotope": "33S", "quadrupole_coupling_size_MHz": 2.15, "highest_NQR_line_MHz": 1.12}}}, "structure": {"cell": {"a": 6.276, "b": 3.582, "c": 6.329, "beta": 109.06}, "sites": [["Sc", "2m", 0.2338, 0, 0.7742], ["Sc", "2n", 0.2206, 0.5, 0.2169], ["C", "1a", 0, 0, 0], ["P", "1e", 0.5, 0.5, 0], ["S", "1f", 0, 0.5, 0.5], ["S", "1g", 0.5, 0, 0.5]], "relaxed_in": "r²SCAN", "starting_structure": "a calculated one from the Alexandria database"}, "ground_state": {"method": "r²SCAN", "program": "dft", "energy_above_hull_meV_per_atom": 37, "magnetic_order": "none"}, "notes_on_the_results": {"notes": ["At Sc1, a coarser mesh of k-points changes the gradient by 8%.", "At Sc2, a coarser mesh of k-points changes the gradient by 5%.", "At C, P, S1 and S2, a coarser mesh of k-points may change the gradient by up to a quarter, or by 0.04 × 10²¹ V/m² where it is small.", "Where the asymmetry is near 1, Vzz's sign and axis say little."]}, "run_times": {"this_property": ["r²SCAN single point with electric field gradients, 2 runs (8 atoms): 11 s (1,400 k-points) and 24 s (2,904 k-points) on 16 vCPUs (AMD EPYC)."]}}